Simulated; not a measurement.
{"formula": "LiZnNbO4", "space_group": "P4_322", "property": "the electronic and static permittivities, Born charges and optical vibrations at Γ", "method": {"name": "the dielectric response, starting from the crystal as relaxed in r²SCANh", "program": "our DFT code", "run_in": "r²SCANh", "by_quantity": ["birefringence: r²SCANh, of the electrons alone, at long wavelengths; in size", "refractive index: r²SCANh, of the electrons alone, at long wavelengths"], "in_general": "Perturbation theory gives the electronic permittivity and, except in most magnets, the Born charges. Where it can't take the ground state's functional, another stands in. Harmonic vibrations give the ions' part. Against measurements, r²SCAN's electronic permittivity was typically 5% off (HSE06's 2%), at worst 31% high or 66% low, and the top frequency 3%. Across 120 crystals, r²SCAN's static permittivity was typically 4% off below 20, and 21% above. Our DFT code gives the electrons' response and force constants. A repeat uses VASP. Our own scripts take slopes where runs give only forces or Berry phases, impose symmetry and sum rules, find the modes, and apply Gonze and Lee's formulas.", "caveats": ["Our DFT code calculated the response to a field and the vibrations at Γ by perturbation theory in r²SCANh, for the relaxed crystal. The force constants come from a coarser k-mesh than usual, and are corrected by the change that r²SCAN shows between the two. The field's k-mesh was a little too coarse. So the response is corrected by two thirds of the change that r²SCAN shows from that mesh to a converged one, since HSE06's electronic permittivity changed by about that share in our tests.", "Those differ slightly, which adds to the error of any difference between the runs, and can by itself fail a check."]}, "values": {"electronic_permittivity": 4.0, "static_permittivity": 15.7, "refractive_index": 2.0, "birefringence": 0.038, "lowest_optical_vibration_at_Γ_in_cm⁻¹": 91, "highest_vibration_at_Γ_without_the_longitudinal_shift_in_cm⁻¹": 828, "highest_vibration_at_Γ_with_the_longitudinal_shift_in_cm⁻¹": 854}, "structure": {"cell": {"a": 6.063, "c": 8.343}, "sites": [["Li", "4a", 0, 0.2157, 0], ["Zn", "4c", 0.2586, 0.2586, 0.625], ["Nb", "4b", 0.5, 0.2133, 0], ["O", "8d", 0.017, 0.2637, 0.253], ["O", "8d", 0.2661, 0.4817, 0.0162]], "relaxed_in": "r²SCANh", "starting_structure": "a measured one from the Crystallography Open Database"}, "notes_on_the_results": {"notes": ["Our DFT code calculated the response to a field and the vibrations at Γ by perturbation theory in r²SCANh, for the relaxed crystal. The force constants come from a coarser k-mesh than usual, and are corrected by the change that r²SCAN shows between the two. The field's k-mesh was a little too coarse. So the response is corrected by two thirds of the change that r²SCAN shows from that mesh to a converged one, since HSE06's electronic permittivity changed by about that share in our tests. Uncorrected, its mean is 3.95.", "Electronic permittivity ε∞, with the ions held: 3.95 in the plane of a and b and 4.10 along c, with a mean of 4.00. Well below the gap and above the vibrations, the mean gives a refractive index of 2.000, and the birefringence is 0.038, with the higher index for a field along c.", "Born charges in e, as means over directions: Li +1.07 (principal values +0.83, +0.90 and +1.49), Zn +2.43 (principal values +2.17, +2.42 and +2.71), Nb +5.65 (principal values +4.91, +5.53 and +6.50), O1 −2.16 (principal values −3.65, −1.57 and −1.27), O2 −2.41 (principal values −3.49, −2.48 and −1.27).", "Static permittivity, with the ions free and the cell held: 13.9 in the plane of a and b and 19.2 along c, with a mean of 15.7. Of the 11.7 that the ions add to the mean, 1.46 comes from the vibration at 235 cm⁻¹ (kinetic energy 48% O, 25% Zn and 20% Nb), 1.37 from that at 199 cm⁻¹ (62% O and 35% Zn) and 1.08 from that at 336 cm⁻¹ (61% O, 16% Zn, 13% Nb and 10% Li). The lowest vibration that adds 0.1 or more is at 91 cm⁻¹ (61% Nb, 19% O and 10% Li), and adds 0.17. The polar vibrations' mean frequency, weighted by what each adds and taken over inverse squares, is 228 cm⁻¹.", "Optical vibrations at Γ, without the longitudinal shift, run from 91 to 828 cm⁻¹, and number 81. The lowest one's kinetic energy is 61% Nb, 19% O and 10% Li, and the highest one's 95% O. With the field that a long polar wave brings, the highest frequency in any direction is 854 cm⁻¹, and that vibration's kinetic energy is 86% O."]}, "run_times": {"this_calculation": ["Our DFT code, r²SCANh DFPT Γ-point phonons with their ground state (28 atoms, 18 k-points): 29 min on 16 vCPUs (Intel Xeon).", "Our DFT code, r²SCAN DFPT Γ-point phonons with their ground state, 2 runs (28 atoms): 50 s (36 k-points) and 82 s (18 k-points) on 16 vCPUs.", "Our DFT code, r²SCANh single point (28 atoms, 8 k-points): 18 s on 16 vCPUs (Intel Xeon).", "Our DFT code, r²SCANh DFPT permittivity and Born charges with their ground state (28 atoms, 8 k-points): 2.6 min on 16 vCPUs (AMD EPYC).", "Our DFT code, r²SCAN DFPT permittivity and Born charges with their ground state (28 atoms, 8 k-points): 60 s on 4 vCPUs (AMD EPYC).", "Our DFT code, r²SCAN DFPT permittivity and Born charges with their ground state (28 atoms, 36 k-points, further k-points of its own for the field's response): 11 s on 16 vCPUs (AMD EPYC).", "Together these used 9.3 vCPU-hours."]}}